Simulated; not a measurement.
{"formula": "LaMgNi2Ge2", "space_group": "P-3m1", "property": "electric field gradients and quadrupole couplings", "method": {"name": "r²SCAN", "program": "our DFT code", "known_error": "In our tests on 74 crystals, 83 quadrupole couplings of various elements lay typically 10% from the measured ones, and within 25% four times in five, though small ones can be far off."}, "notes": ["The gradients are for atoms at rest. Vzz is the tensor's principal value of largest size. A coupling is the size of eQVzz/h, for the isotope's tabulated quadrupole moment Q (Stone, IAEA, INDC(NDS)-0833, 2021).", "The gradient at Ni is less sure than the known error says. In our repeats of gradients over 0.3 × 10²¹ V/m² that passed our other checks, our DFT code's and VASP's sizes differed by over a quarter at 17 of 48 sites of Ni and 12 of 44 of Ir, against 4% of all others."], "caution": "Some of these results are doubtful; see the notes after them.", "structure": {"cell": {"a": 4.169, "c": 7.038}, "sites": [["La", "1a", 0, 0, 0], ["Mg", "1b", 0, 0, 0.5], ["Ni", "2d", "1/3", "2/3", 0.3556], ["Ge", "2d", "1/3", "2/3", 0.7099]], "relaxed_in": "r²SCAN", "starting_structure": "a calculated one from the Alexandria database"}, "values": {"sites": {"La": {"Vzz_1e21_V_per_m2": -2.27, "asymmetry": 0.0, "Vzz_axis": "along c (towards a neighbouring Mg)", "isotope": "139La", "quadrupole_coupling_size_MHz": 11.3, "highest_NQR_line_MHz": 2.42}, "Mg": {"Vzz_1e21_V_per_m2": 1.05, "asymmetry": 0.0, "isotope": "25Mg", "quadrupole_coupling_size_MHz": 5.08, "highest_NQR_line_MHz": 1.52}, "Ni": {"Vzz_1e21_V_per_m2": 1.68, "asymmetry": 0.0, "isotope": "61Ni", "quadrupole_coupling_size_MHz": 6.57, "highest_NQR_line_MHz": 3.28}, "Ge": {"Vzz_1e21_V_per_m2": null}}}, "ground_state": {"method": "r²SCAN", "program": "our DFT code", "energy_above_hull_meV_per_atom": 15, "magnetic_order": "none"}, "notes_on_the_results": {"notes": ["In 10²¹ V/m², Vzz comes out as +0.01 (asymmetry 0.00) at Ge. That isn't given as a value, since it changes much with the k-points.", "At Mg and Ni, a coarser mesh of k-points may change the gradient by up to a quarter, or by 0.04 × 10²¹ V/m² where it is small."]}, "run_times": {"this_property": ["Our DFT code, r²SCAN single point with electric field gradients (6 atoms, 4,500 k-points): 17 s on 16 vCPUs (AMD EPYC).", "Our DFT code, r²SCAN single point with electric field gradients (6 atoms, 2,025 k-points): 23 s on 4 vCPUs (AMD EPYC).", "Together these used 6.1 vCPU-minutes."]}}